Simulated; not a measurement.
{"formula": "Ba2FeInO6", "space_group": "P4/mmm", "property": "plasma frequency and Fermi velocity", "method": {"name": "r²SCAN+U (U = 2.5 eV on Fe)", "program": "The DFT code and BoltzTraP2 26.3.1", "known_error": "In our tests on 28 metals, its plasma frequencies missed the measured ones by 13% in the median and were mostly too high, most of all in the magnets Fe and FeSn, at 1.7 and 2.6 times the measured."}, "notes": ["BoltzTraP2 interpolated the bands from 354 irreducible k-points. The sums over the Fermi surface are at 300 K, without spin–orbit coupling. The plasma frequency is Drude's, unscreened. All electrons are taken to have one mean free path λ, which isn't calculated. Correlations that make electrons heavier are left out.", "These figures depend on the U, and this method can leave a real Mott insulator metallic.", "These are the figures of the magnetic order that is given, and can change much with that order.", "The remaining notes are on the crystal's structure and ground state.", "r²SCAN+U can choose the wrong magnetic order, or give one to a crystal that really has none."], "caution": "The crystal's structure or ground state is in some doubt; see the notes after the results.", "structure": {"cell": {"a": 4.101, "c": 8.17}, "sites": [["Ba", "2g", 0, 0, 0.2425], ["Fe", "1c", 0.5, 0.5, 0], ["In", "1d", 0.5, 0.5, 0.5], ["O", "2e", 0, 0.5, 0.5], ["O", "2f", 0, 0.5, 0], ["O", "2h", 0.5, 0.5, 0.2224]], "relaxed_in": "r²SCAN+U (U = 2.5 eV on Fe)", "starting_structure": "a calculated one from the Alexandria database"}, "values": {"plasma_frequency_eV": 2.58, "rms_fermi_velocity_1e5_m_per_s": 2.68, "resistivity_times_mean_free_path_1e-16_ohm_m2": 25.6, "lowest_plasma_frequency_eV": 0.92, "highest_plasma_frequency_eV": 3.1, "resistivity_times_mean_free_path_along_best_axis_1e-16_ohm_m2": 19.1, "resistivity_times_mean_free_path_along_worst_axis_1e-16_ohm_m2": 77.6, "spin_polarisation_of_current_percent": 54}, "ground_state": {"method": "r²SCAN+U", "program": "dft", "energy_above_hull_meV_per_atom": 72, "magnetic_order": "ferromagnetic", "kind_of_order_is_decided_in_this_method": false}, "notes_on_the_results": {"notes": ["The plasma frequency is 3.10 eV in the ab plane and 0.92 along c, with a root mean square of 2.58.", "The resistivity times λ is 19.1 × 10⁻¹⁶ Ω m² in the ab plane and 77.6 along c, with a harmonic mean of 25.6.", "The mean plasma frequency is 2.27 eV for the majority spin and 1.23 eV for the minority spin, which add in squares. In these sums the two spins have 0.13 and 0.36 states per eV and atom, with root-mean-square velocities of 4.50 and 1.50 × 10⁵ m/s. With one relaxation time, the current's spin polarisation is 54%, in favour of the majority spin.", "The remaining notes are on the crystal's structure and ground state.", "The magnetic order is undecided, since the lowest states are too close to rank with confidence.", "The crystal comes out as a metal with its U, which suits insulators: a U favours moments, and an order of charges or orbitals that would open a gap can be missed."]}, "run_times": {"this_property": ["r²SCAN+U single point with band energies, 5 runs (10 atoms, 648 k-points, spin-polarised): from 12 s (bands at 65 k-points) to 24 s (bands at 320 k-points) on 16 vCPUs (AMD EPYC), summing to 85 s.", "BoltzTraP2, band interpolation and Boltzmann transport, 3 runs (10 atoms, 12 bands): from 7 s (65 irreducible k-points) to 8 s (354 irreducible k-points) on 4 vCPUs (AMD EPYC), summing to 22 s.", "Together these used 24 vCPU-minutes."]}}